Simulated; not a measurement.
{"formula": "MgZnSeS", "space_group": "P3m1", "property": "point defect", "of": {"defect": "N on Se's site"}, "method": {"name": "r²SCAN supercell at one k-point, searched from several starting structures in PBEsol, corrected for its size, and set against HSE06's band edges", "program": "VASP 6.6.1, with our DFT code for the band edges and the permittivity, and pydefect 0.10.1 for the correction", "known_error": "Twenty-four acceptors' levels were 0.26 eV from measured ones on average, and mostly too deep; formation energies were 0.5 eV off for Schottky and Frenkel pairs, nearly all in halides, and a like calculation of neutral oxygen vacancies was 0.8 eV off."}, "notes": ["Charges from +1 to −1 were calculated, in a supercell of 48 atoms whose images lie 10.4 Å apart. There, at one mean-value k-point, away from Γ, VASP relaxed eight defect structures with PBEsol, and then, with r²SCAN, the best at each charge that the defect held. A relaxation stops, often at its first step in the second functional, once it is predicted to gain under 4 meV more in the first or 8 meV in the second, and that gain is counted. One that runs out of steps may have up to 50 meV left. The size correction (after Kumagai and Oba) uses a static permittivity of 7.8 to 8.2 by axis.", "Only the nearest neighbours are listed, so longer bonds may be left out.", "The remaining notes are on the crystal's structure and ground state.", "The gap in r²SCAN is typically 20 to 30% too narrow, by our tests."], "caution": "Some of these results are doubtful; see the notes after them.", "structure": {"cell": {"a": 3.995, "c": 6.586}, "sites": [["Mg", "1a", 0, 0, 0], ["Zn", "1b", "1/3", "2/3", 0.4793], ["Se", "1b", "1/3", "2/3", 0.8512], ["S", "1a", 0, 0, 0.3727]], "relaxed_in": "r²SCAN", "starting_structure": "a calculated one from the Open Quantum Materials Database"}, "values": {"stable_charges": null, "transition_levels": null, "formation_energy_with_fermi_level_at_valence_band_top_eV": null, "formation_energy_with_fermi_level_in_mid_gap_eV": null}, "ground_state": {"method": "r²SCAN", "program": "our DFT code", "energy_above_hull_meV_per_atom": 86, "magnetic_order": "none"}, "notes_on_the_results": {"notes": ["The band edges are HSE06's, by our DFT code, 2.9 eV apart. Aligned by the mean electrostatic potential, HSE06's valence-band top lies 0.37 eV below r²SCAN's, and its conduction-band bottom 0.18 eV above r²SCAN's, whose gap is 2.32 eV with the supercell's settings. Unless it is said below, a deep level stays put while those edges move, so its depth changes by that edge's shift.", "The defect's levels aren't settled, since at a charge of +1 the whole cell rearranged. Started from the same rearrangement, the perfect supercell gains nothing that matters in PBEsol, so the rearrangement is the defect's own, and reaches too far for this cell.", "The study goes on without counting those runs of the defect, so none of the numbers below is settled. That leaves no calculated state at a charge of +1, though one there may be stable. It may lie far lower, so any formation energy below may be far too high, and any charge beyond those that were calculated is a guess. As the Fermi level rises through the gap, the defect's charge goes from 0 to −1. (0/−1) lies 0.82 eV above the valence-band top and 2.04 eV below the conduction-band bottom: its hole traps itself on a single N (one with 3 Mg and 1 Zn neighbours). That comes from the closed shell's own orbital, counted from the band edge, which avoids the self-interaction that spreads such a carrier. This level moves with that edge, so HSE06's shift is no part of its depth.", "At a charge of −1, it has 1 Zn at 1.94 Å and 3 Mg at 2.00 Å, where Se had 1 Zn at 2.45 Å and 3 Mg at 2.51 Å. At a charge of 0 the defect has the trapped hole. 63% of its orbital is on one N. The N's bond to Zn, of 1.94 Å, lengthens by 0.07 Å, and its 3 bonds to Mg, of 2.00 Å, lengthen by between 0.09 and 0.13 Å.", "Formation energy, not settled: 1.48 eV with the Fermi level in mid-gap (2.09 eV at the valence-band top and 0.05 eV at the conduction-band bottom), under the conditions of growth that favour the defect most, with chemical potentials, counted from the elements at 0 K, of −1.03 eV for N and −1.70 eV for Se, in equilibrium with N₂ gas at 1000 K and 1 bar, elemental Zn and solid ZnSe from the Materials Project. These energies put the crystal 86 meV per atom above its competing phases of other formulas, so it is taken as level with them, which narrows the chemical potentials' range or fixes them.", "At a charge of 0 the defect can capture an electron from the conduction-band bottom, which frees 2.04 eV. Its luminescence isn't settled, since its levels aren't, so these numbers are only for information. The atoms then move, by 2.4 amu^½ Å in mass-weighted distance, and give 0.51 eV to phonons, so the emission peaks at 1.53 eV. Of that relaxation, 0.16 eV is the correction for the cell's size, mostly for the ions' polarisation beyond it. The motion and its forces are only those within the cell. By the forces that set off that motion, the phonons' mean energy is 40 meV, and so the Huang–Rhys factor is 13. That makes the band 0.34 eV wide at half its height in the cold, and 0.42 eV at 300 K. The two states' parabolas cross 1.1 eV up, which is the classical barrier to capture without light. Any error in HSE06's gap passes into these energies.", "At a charge of +1 at least one starting structure didn't settle, or rearranged the whole cell, and is left out.", "These further numbers aren't settled. A state at a charge of +1 isn't counted, since the whole cell rearranged. If it is counted, then by r²SCAN's own states, at +1, 0 and −1, without the trapped one, (+1/−1) lies 0.52 eV above the valence-band top."]}, "run_times": {"this_property": ["Our DFT code, r²SCAN single point (4 atoms, 144 k-points): 6 s on 4 vCPUs (AMD EPYC).", "Our DFT code, HSE06 single point (4 atoms, 144 k-points): 11 s on 16 vCPUs (AMD EPYC).", "Our DFT code, r²SCAN single point with band energies (4 atoms, 243 k-points, bands at 4 k-points): 6 s on 4 vCPUs (AMD EPYC).", "Our DFT code, r²SCAN DFPT Γ-point phonons, permittivity and Born charges with their ground state (4 atoms, 196 k-points, further k-points of its own for the field's response): 20 s on 4 vCPUs (AMD EPYC).", "pydefect, finite-size charge corrections, 17 runs: 2 to 4 s each on 4 vCPUs (AMD EPYC), summing to 45 s.", "Its runs, timed or not, include those on the perfect crystal, and any on an element, but not those behind its hull of competing phases."]}}